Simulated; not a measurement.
{"material": "amorphous La₇₆Ba₁₈Hf₆ oxide", "nominal_atomic_percent": {"Ba": 7.38, "Hf": 2.46, "La": 31.15, "O": 59.02}, "how_its_cells_were_made": "The learned potential PET-MAD-S 1.6 cooled 6 melts of about 100 atoms (starting temperature 3800 to 4000 K) at 84 to 87 K/ps, with its pressure corrected to DFT's, to 45% of their starting temperature, and then to 300 K in a few ps. VASP, in r²SCAN+rVV10 without spin, then relaxed each glass's atoms and volume at 0 K. Springs kept the hot anions from pairing. So fast a quench leaves more disorder than a real glass has, and the composition may really crystallise or unmix.", "cell": "Number 4 of 6. One cell's values scatter about the glass's.", "atoms_in_the_cell": {"Ba": 7, "Hf": 3, "La": 30, "O": 58}, "structure": {"method": "A learned potential's quench, last relaxed in r²SCAN+rVV10 by our DFT code.", "cubic_cell_side_angstrom": 12.085, "positions_angstrom": {"Ba": [[0.48, 6.1, 3.7], [7.76, 10.69, 3.36], [7.29, 2.25, 5.99], [1.53, 11.36, 7.03], [8.43, 6.1, 4.31], [10.71, 3.12, 5.25], [10.24, 4.82, 0.09]], "Hf": [[3.64, 3.2, 1.1], [1.46, 4.14, 11.04], [9.04, 11.32, 6.4]], "La": [[9.02, 11.9, 0.16], [3.33, 7.71, 6.41], [1.67, 0.73, 10.43], [2.07, 9.68, 3.08], [10.45, 2.15, 9.3], [2.21, 2.05, 4.26], [4.58, 11.66, 5.18], [6.79, 6.39, 0.69], [7.49, 2.6, 1.88], [7.01, 3.17, 10.45], [6.78, 8.89, 6.72], [11.38, 11.43, 3.87], [9.74, 5.52, 7.97], [0.04, 10.12, 0.24], [4.82, 0.06, 1.16], [5.18, 8.4, 3.21], [10.79, 10.74, 9.17], [11.03, 8.34, 6.18], [8.05, 8.48, 10.08], [6.27, 5.58, 7.24], [7.02, 11.95, 8.98], [11.96, 1.7, 1.2], [9.83, 8.16, 1.55], [1.2, 4.77, 7.4], [4.12, 6.15, 9.77], [4.81, 4.91, 4.04], [4.37, 9.46, 11.04], [2.61, 6.74, 1.06], [1.11, 8.04, 9.24], [4.09, 2.87, 7.88]], "O": [[8.04, 7.16, 7.9], [6.62, 10.31, 10.63], [2.31, 2.92, 9.48], [6.93, 3.97, 3.6], [9.69, 2.02, 1.29], [8.44, 10.18, 8.22], [7.68, 4.29, 0.37], [0.13, 0.6, 8.74], [10.63, 6.05, 5.69], [1.02, 7.05, 6.93], [5.23, 3.72, 6.01], [6.03, 1.84, 8.46], [2.58, 9.25, 7.94], [5.42, 2.49, 0.45], [5.87, 7.42, 10.97], [3.87, 1.65, 2.57], [0.11, 9.21, 4.35], [9.06, 4.08, 9.73], [2.94, 7.53, 3.83], [7.57, 8.08, 2.37], [5.88, 6.81, 5.15], [8.28, 4.46, 6.57], [11.88, 3.02, 11.05], [6.84, 11.45, 6.26], [9.27, 0.33, 4.73], [2.98, 4.23, 2.68], [7.13, 0.27, 1.48], [4.96, 6.32, 2.09], [8.89, 7.11, 11.82], [10.22, 6.17, 2.48], [3.87, 9.15, 1.25], [0.81, 10.26, 10.15], [11.0, 10.83, 6.57], [2.19, 11.52, 4.54], [8.81, 9.38, 5.45], [1.2, 5.59, 9.69], [3.43, 4.74, 11.77], [10.06, 10.58, 2.05], [0.8, 11.5, 1.87], [1.12, 3.88, 5.23], [2.1, 2.32, 0.25], [11.0, 8.47, 8.57], [9.82, 9.84, 11.24], [4.74, 9.44, 5.47], [0.72, 8.27, 1.53], [9.07, 0.77, 7.71], [3.27, 1.28, 6.35], [5.14, 10.9, 3.13], [0.83, 5.16, 0.59], [11.37, 0.24, 11.55], [11.18, 3.64, 7.66], [0.01, 1.61, 3.64], [2.81, 7.71, 11.0], [5.21, 7.68, 8.02], [3.5, 5.44, 7.51], [3.62, 11.69, 11.18], [8.33, 1.12, 10.44], [5.64, 4.52, 9.25]]}}, "density": {"method": "The volume that VASP's r²SCAN+rVV10 gave after the learned potential's quench.", "known_error": "It was 4% from the measured density (root mean square) in 45 oxide glasses and dense films.", "g_per_cm3": 6.2}, "thermal_conductivity": {"method": "Calculated by the harmonic theory of Allen and Feldman, in r²SCAN+rVV10 without spin, by our plane-wave PAW DFT code. That relaxed the cell's atoms again at its volume, to 0.003 eV/Å, and found its force constants by perturbation theory, at 500 eV and Γ. They were interpolated to 4×4×4 wavevectors, with the long-ranged forces of the Born charges. A mode's diffusivity sums its couplings to the others by the heat flux, and we gave that sum's delta function a Gaussian's standard deviation of 0.76 meV, which is four spacings of the lower half of the modes. The modes have Bose–Einstein statistics, and the structure is frozen at every temperature. Anharmonicity, the long free paths of sound waves, any electrons' heat and a film's interfaces are left out.", "known_error": "It usually reads low, and it failed its check on films. For about 55 bulk oxide glasses at room temperature, it gave a median 0.8 of the measured value, and 0.65 to 1.1 for eight in ten. About a quarter of those were measured as diffusivities, which we multiplied by our own heat capacities. For 19 oxide and nitride films the median was 0.8 too, but that range was 0.5 to 1.6, and it predicted the changes between one laboratory's films no better than assuming none. In–Zn and In–Ga–Zn oxides read 0.45 to 0.75, and no oxide of Hf or Zr could be checked. Other temperatures are nearly unchecked, and the cold values can be much lower still, as Si₃N₄'s was at 100 K.", "cautions": ["Some of these results are doubtful; see the notes after them."], "at_300_k_w_per_m_k": 0.676, "along_x_y_and_z_at_300_k_w_per_m_k": [0.705, 0.681, 0.643], "by_temperature_w_per_m_k": {"100 K": 0.418, "150 K": 0.532, "200 K": 0.603, "250 K": 0.648, "300 K": 0.676, "400 K": 0.709, "500 K": 0.726, "600 K": 0.736}, "notes_on_the_results": {"cautions": ["In this cell, some interpolated modes away from Γ are imaginary, and are left out."]}}, "dielectric_response": {"method": "Perturbation theory in r²SCAN+rVV10 by our DFT code, on a shifted 2×2×2 mesh, with the ions' part from the harmonic modes at Γ. One soft mode can dominate that part in a cell.", "known_error": "These weren't themselves checked against measurements. In 356 oxide cells both constants were a median 2% above those of a method in VASP, whose static constant erred by about 25% against measured oxides. That one was 1.6 to 1.8 times too high for five of nine films with much La or Zr, and only 0.4 to 0.6 of the four highest measured constants, those of Nb₂O₅, SrTa₂O₆, LaLuO₃ and a bismuth borate.", "electronic_dielectric_constant": 4.15, "static_dielectric_constant": 24.6, "mean_born_charges_e": {"Ba": 2.69, "Hf": 4.54, "La": 4.0, "O": -2.63}}, "run_times": ["r²SCAN+rVV10 relaxation, perturbation theory with a field and Allen–Feldman sums in our DFT code (98 atoms): 864 s on 16 vCPUs (AMD EPYC)."]}